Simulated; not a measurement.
{"film": "amorphous La₂O₃", "guest": "Ba", "charge": "+2", "method": "Plane-wave PAW DFT in our DFT code, at Γ, in fixed periodic cells with one added atom of the guest. Many starts were proposed by a learned potential, and r²SCAN found every structure here, with a cutoff of 330 eV, coarse grids and a held total spin. Energies are single points at those structures, with a free spin and the program's search for lower electronic states, in r²SCAN, r²SCAN+rVV10 and PBEsol at 570 eV, and in HSE06 and DD-PBE0 at 510 eV. (The cutoffs are smooth, and the program's warnings quote their upper ends, 10% higher.) Another method may prefer another site, spin or path than r²SCAN's. DD-PBE0 is PBE0 with 1/ε∞ of exact exchange, here 0.24. A full shell with a wide gap was tested for a magnetic state only in r²SCAN. There is no spin–orbit coupling, and no thermal or zero-point term. A cell's highest filled and lowest empty Kohn–Sham levels are given where they lie at the guest, shifted for its images, which can put them outside the gap.", "cells": "The film is modelled by 6 periodic cells, with no surface, which were chosen from 9 for a low energy and a wide gap. First the learned potential PET-MAD-S 1.6 quenched them from the melt at a median rate of about 400 K/ps, with springs to keep hot anions from pairing. r²SCAN, in an earlier build of our DFT code, then aged each by keeping whichever of over 100 local disturbances lowered it, and r²SCAN+rVV10 relaxed it to zero stress. This record uses 2 of them. Cell 2 is left out, as its film partly crystallised during the searches.", "check_against_measurements": "This film and charge haven't been checked. In the method's main check, which it missed, singly charged ions' barriers in SiO₂ and As₂Se₃ were about a quarter too low. Six looser comparisons were from 56% too low to 31% too high, and four disputed or doubtful measurements were missed by factors of 2 to 9.", "known_errors": "Cells' barriers scatter by a median 21% of their mean. A missed chain leaves a barrier too high, and a missed site too low. Searched twice as hard from another seed, 11 barriers under 2.8 eV moved by a mean of 7% (37% at worst). Higher ones are usually too high: 11 moved by a mean of 12% (39% at worst), mostly downwards. The RPA, at r²SCAN's structures, differed from 113 full shells' barriers by a mean of 4%, and VASP's r²SCAN from 14 barriers by 1%. In cells four times as large, 9 barriers at charge +1 moved by a mean of 1.4%, and 3 other saddles weren't found again. Real films have rarer and deeper traps, and other defects, than a few small cells do.", "film_alone": {"atoms_in_a_cell": {"La": 42, "O": 63}, "density_g_per_cm3": 6.2, "r²SCAN_permittivity_at_Γ_as_a_median_of_three_cells": {"static": 26.45, "optical": 4.24}, "gap_at_Γ_eV": {"r²SCAN": 3.77, "r²SCAN+rVV10": 3.68, "PBEsol": 3.3, "HSE06": 4.79, "DD-PBE0": 5.44}}, "definitions": "A cell's barrier is the highest top on the lowest chain of hops found that takes the guest from its lowest site to a site at least 10 Å away, and counts from the lowest site. The search, in r²SCAN, pulled the guest from the low sites in many directions, ran elastic bands between some of them, converged the saddles that mattered, and relaxed to both sides of each. The other methods were run only at the first site and r²SCAN's one or two highest tops, so they can miss their own highest. It's that atom's own barrier, with no field and no other defect. The charge is the whole cell's, and the barrier has no correction for its images. The film's strain energy is that of its atoms as they stand, with the guest taken away, over the untouched film. Its lasting change compares the last site with the first, each emptied and relaxed. Two of the film's atoms count as bonded up to 0.33 Å over their covalent radii's sum, unless both are Si, Ge, B or P and they share two or more N, O or C neighbours. A bond is listed as broken or made only if their distance also changes by over 0.5 Å, and a metal's contacts with metals, Si or Ge aren't listed.", "this_charge's_mean_energy_over_the_stablest_at_mid-gap_eV": {"r²SCAN": 0.0, "HSE06": 0.0}, "mean_barrier_eV": {"r²SCAN": 3.26, "r²SCAN+rVV10": 3.26, "PBEsol": 3.07, "HSE06": 3.38, "DD-PBE0": 3.39}, "methods_spread_percent_of_r²SCAN's": 10, "methods_agree_on_the_cells'_order": true, "rates": {"about": "log₁₀ of the rate a second of such a move, from each method's mean barrier, with an assumed prefactor of 10¹³ a second, no field, and the film and the charge unchanged. An error of 0.2 eV is 1.5 powers of ten at 400 °C.", "100 °C": {"r²SCAN": -31.0, "r²SCAN+rVV10": -31.0, "PBEsol": -28.5, "HSE06": -32.7, "DD-PBE0": -32.8, "r²SCAN's_slowest_and_fastest_cells": [-37.6, -24.5]}, "400 °C": {"r²SCAN": -11.4, "r²SCAN+rVV10": -11.4, "PBEsol": -10.0, "HSE06": -12.3, "DD-PBE0": -12.4, "r²SCAN's_slowest_and_fastest_cells": [-15.1, -7.8]}}, "by_cell": {"cell 1": {"search": "5 paths that a learned potential proposed, 195 pulls and 10 bands met 112 sites and 31 converged saddles, in 15,352 force calls, of which the last 5,001 gained little or nothing.", "barrier_eV": {"r²SCAN": 3.75, "r²SCAN+rVV10": 3.75, "PBEsol": 3.5, "HSE06": 3.89, "DD-PBE0": 3.89}, "r²SCAN": {"lowest_site": {"film's_bonds_changed": {"broken": {"La–O": 22}, "made": {"La–O": 24}}, "neighbours_Å": "O 2.55, O 2.66, O 2.69, O 2.71, O 2.91, O 3.15", "guest's_Bader_charge_e": 1.54, "cell's_moment_μB": 0, "film's_strain_energy_eV": 3.14, "atoms_within_3.6_Å_of_the_guest_xyz": "O 0.66 -1.51 -1.95; O 1.48 -0.97 1.98; O -0.57 1.53 2.14; O -2.22 0.35 -1.52; O -2.05 -1.60 1.32; O 0.18 3.05 -0.79; O 3.00 0.75 -1.52"}, "highest_top": {"distance_from_the_lowest_site_Å": 11.7, "film's_bonds_changed_since_then": {"broken": {"La–O": 36}, "made": {"La–O": 29}}, "neighbours_Å": "O 2.50, O 2.50, O 2.58, O 2.72, O 2.80, La 3.24, La 3.28, O 3.32, O 3.34", "guest's_Bader_charge_e": 1.47, "cell's_moment_μB": 0, "film's_strain_energy_eV": 5.0, "atoms_within_3.6_Å_of_the_guest_xyz": "O 0.59 -1.56 1.86; O 1.70 1.82 0.26; O -0.82 1.61 1.84; O -0.63 1.42 -2.22; O -0.26 -2.49 -1.25; La -0.44 -1.01 -3.04; La -1.12 3.05 -0.42; O 1.76 -0.60 -2.76; O -2.38 -1.67 1.64; La -1.24 -0.27 3.28; La -0.81 -3.33 0.84; La 3.28 0.23 1.34; O -3.11 1.75 -0.28"}, "hops": [{"top_eV": 3.19, "neighbours_at_the_top_Å": "O 2.47, O 2.49, O 2.68, O 2.75, O 3.01, O 3.04, La 3.09", "next_site_eV": 0.18, "neighbours_there_Å": "O 2.54, O 2.60, O 2.61, O 2.73, O 2.83, O 3.14", "guest_moves_Å": 4.0, "film's_largest_move_Å": 4.2, "lesser_sites_passed": 7}, {"top_eV": 2.94, "neighbours_at_the_top_Å": "O 2.45, O 2.56, O 2.57, O 2.84, O 2.90, O 2.97, O 3.00, La 3.15", "next_site_eV": 2.71, "neighbours_there_Å": "O 2.44, O 2.57, O 2.59, O 2.77, O 2.90, O 2.96, O 3.08, La 3.16", "guest_moves_Å": 3.6, "film's_largest_move_Å": 1.9, "lesser_sites_passed": 2}, {"top_eV": 2.99, "top_is": "the highest point of a pull or a band, as no saddle converged", "neighbours_at_the_top_Å": "O 2.39, O 2.61, O 2.65, O 2.65, O 2.97, O 3.02, La 3.18, O 3.31", "next_site_eV": 1.88, "neighbours_there_Å": "O 2.61, O 2.66, O 2.68, O 2.69, O 2.73, O 3.00, O 3.15, La 3.17", "guest_moves_Å": 1.8, "film's_largest_move_Å": 2.1}, {"top_eV": 2.87, "top_is": "the highest point of a pull or a band, as no saddle converged", "neighbours_at_the_top_Å": "O 2.48, O 2.52, O 2.59, O 2.76, O 3.07, La 3.21, O 3.31, O 3.36", "next_site_eV": 1.07, "neighbours_there_Å": "O 2.49, O 2.57, O 2.60, O 2.65, O 2.86, O 2.93", "guest_moves_Å": 0.2, "film's_largest_move_Å": 1.5, "lesser_sites_passed": 1}, {"top_eV": 3.75, "neighbours_at_the_top_Å": "O 2.50, O 2.50, O 2.58, O 2.72, O 2.80, La 3.24, La 3.28, O 3.32, O 3.34", "next_site_eV": 2.54, "neighbours_there_Å": "O 2.47, O 2.50, O 2.62, O 2.79, O 2.91, O 2.92, O 2.97, La 3.31", "guest_moves_Å": 3.8, "film's_largest_move_Å": 1.8}], "film's_bonds_changed_at_the_end": {"broken": {"La–O": 36}, "made": {"La–O": 32}}, "lasting_change_in_the_film_eV": -0.76}}, "cell 3": {"search": "3 paths that a learned potential proposed, 98 pulls and 9 bands met 62 sites and 11 converged saddles, in 7,876 force calls, of which the last 3,990 gained little or nothing.", "barrier_eV": {"r²SCAN": 2.78, "r²SCAN+rVV10": 2.76, "PBEsol": 2.63, "HSE06": 2.88, "DD-PBE0": 2.88}, "r²SCAN": {"lowest_site": {"film's_bonds_changed": "none", "neighbours_Å": "O 2.43, O 2.60, O 2.60, O 2.74, O 2.98", "guest's_Bader_charge_e": 1.49, "cell's_moment_μB": 0, "film's_strain_energy_eV": 2.28, "atoms_within_3.6_Å_of_the_guest_xyz": "O 0.65 -1.57 1.73; O 1.74 1.88 0.47; O -1.65 2.01 -0.17; O -1.75 -1.57 -1.40; O 1.62 -0.84 -2.36; La 2.92 0.87 -1.40; La -2.50 0.70 -2.14; O -0.93 1.76 2.83; O -2.61 -0.77 2.18"}, "highest_top": {"distance_from_the_lowest_site_Å": 4.7, "film's_bonds_changed_since_then": {"broken": {"La–O": 3}, "made": {"La–O": 5}}, "neighbours_Å": "O 2.32, O 2.47, O 2.54, O 2.97, La 3.03, O 3.15", "guest's_Bader_charge_e": 1.48, "cell's_moment_μB": 0, "film's_strain_energy_eV": 4.58, "atoms_within_3.6_Å_of_the_guest_xyz": "O -0.44 -2.28 0.07; O -0.51 2.27 0.82; O 2.12 -0.44 -1.34; O 0.40 1.36 -2.61; La 1.98 2.11 -0.91; O 2.85 0.16 1.34; La 1.56 -2.93 -1.16; La -1.90 -2.24 1.99; O 0.26 -2.03 -2.96; O -3.34 -0.46 1.26"}, "hops": [{"top_eV": 1.59, "neighbours_at_the_top_Å": "O 2.45, O 2.55, O 2.56, O 2.60, O 2.96, La 3.10, La 3.23, La 3.34", "next_site_eV": 1.12, "neighbours_there_Å": "O 2.51, O 2.52, O 2.59, O 2.70, O 3.17, O 3.25, O 3.35", "guest_moves_Å": 3.4, "film's_largest_move_Å": 1.5, "lesser_sites_passed": 2}, {"top_eV": 2.78, "neighbours_at_the_top_Å": "O 2.32, O 2.47, O 2.54, O 2.97, La 3.03, O 3.15", "next_site_eV": 0.07, "neighbours_there_Å": "O 2.43, O 2.48, O 2.70, O 2.72, O 2.78, O 2.98", "guest_moves_Å": 4.1, "film's_largest_move_Å": 1.4}, {"top_eV": 2.14, "neighbours_at_the_top_Å": "O 2.48, O 2.53, O 2.58, O 2.75, O 3.01, La 3.26", "next_site_eV": 1.52, "neighbours_there_Å": "O 2.47, O 2.55, O 2.56, O 2.60, O 3.03, O 3.15, La 3.35", "guest_moves_Å": 3.8, "film's_largest_move_Å": 2.1, "lesser_sites_passed": 2}, {"top_eV": 2.22, "neighbours_at_the_top_Å": "O 2.50, O 2.52, O 2.60, O 2.62, O 2.71, La 3.14, O 3.19", "next_site_eV": 0.01, "neighbours_there_Å": "O 2.44, O 2.62, O 2.63, O 2.96, O 3.10, O 3.19", "guest_moves_Å": 4.2, "film's_largest_move_Å": 2.2, "lesser_sites_passed": 3}], "film's_bonds_changed_at_the_end": {"broken": {"La–O": 6}, "made": {"La–O": 9}}, "lasting_change_in_the_film_eV": 0.75}}}, "doubts": ["Some of these results are doubtful; see the notes after them."], "notes_on_the_results": {"doubts": ["In cell 3 the guest leaves the film damaged, so a lower way probably exists, which may be a collective one."]}, "run_times": ["further relaxations at one charge, in r²SCAN at the searches' cutoff, in our DFT code, 2 runs (106 atoms): 3,165 to 7,339 s each on 8 vCPUs (AMD EPYC, Intel Xeon).", "a stretch of the search for hops, in r²SCAN at the searches' cutoff, in our DFT code, 9 runs (106 atoms): 1,454 to 9,009 s each on 16 vCPUs (AMD EPYC, AMD EPYC 9755, Intel Xeon, Intel Xeon 6975P-C).", "searches for saddles and their ends with a learned potential, and not DFT, 4 runs (106 atoms): 695 to 879 s each on one shared H100.", "saddles from proposed paths, in r²SCAN at the searches' cutoff, in our DFT code, 2 runs (106 atoms): 3,787 to 6,261 s each on 8 vCPUs (AMD EPYC, AMD EPYC 9755).", "a stretch of the search for hops, in r²SCAN at the searches' cutoff, in our DFT code (106 atoms): 269 s on one H100.", "bands that could complete a lower chain, in r²SCAN at the searches' cutoff, in our DFT code (106 atoms): 27 s on one H100.", "single points in r²SCAN, with the search for lower states, in our DFT code, 8 runs (105 to 106 atoms): 112 to 561 s each on 8 vCPUs (AMD EPYC 9755).", "single points in r²SCAN, then r²SCAN+rVV10, then PBEsol, with the search for lower states, in our DFT code, 4 runs (106 atoms): 146 to 195 s each on 8 vCPUs (AMD EPYC 9755, Intel Xeon 6975P-C).", "single points in HSE06, then DD-PBE0, with the search for lower states, in our DFT code, 4 runs (106 atoms): 16 to 25 s each on one H100.", "relaxations of the film with the guest taken out, in r²SCAN at the searches' cutoff, in our DFT code, 2 runs (105 atoms): 658 to 1,050 s each on 4 vCPUs (AMD EPYC 9755)."]}